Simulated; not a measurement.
{"formula": "TiMoN2", "space_group": "P4/mmm", "property": "surface energy and work function", "of": {"face": "(1 1 0)", "termination": "TiMoN2, with TiMoN2 at 2.14 Å beneath it as cut"}, "method": {"name": "r²SCAN on a slab", "program": "our DFT code", "known_error": "In our r²SCAN tests on four faces of Fe and Ni, work functions were 0.25 to 1.0 eV too low, and Fe's mean surface energy matched measurement; other magnets' are untested."}, "notes": ["The slab was started in the crystal's magnetic order, and no other was tried at the face.", "The surface stress is rough: in our test on one face of a metal, it went from 0.8 to 1.9 N/m with the mesh and the thickness.", "The moments are sizes, for each element's outermost atoms, however deep those lie. Each is within a sphere whose radius is about 0.4 of its atom's shortest bond, so a change in that bond at the face changes the value by that alone.", "The slab is bare and stoichiometric. A learned potential (PET-OMat) chose its cut and starting positions, from which r²SCAN relaxed it, with its middle held. A reconstruction may have been missed, and no other thickness was tried."], "caution": "Some of these results are doubtful; see the notes after them.", "values": {"surface_energy_J_per_m2": null, "work_function_eV": 3.38, "tensile_surface_stress_averaged_over_directions_N_per_m": 7.5, "outer_atoms_move_out_from_slab_middle_A": {"Mo": -0.16, "N": {"least": 0.04, "greatest": 0.22}, "Ti": -0.12}, "moment_within_spheres_of_topmost_atoms_μB": {"Mo": 0.11}, "their_moment_within_spheres_in_the_crystal_μB": {"Mo": 0.66}}, "structure": {"cell": {"a": 3.03, "c": 4.3}, "sites": [["Ti", "1a", 0, 0, 0], ["Mo", "1d", 0.5, 0.5, 0.5], ["N", "1b", 0, 0, 0.5], ["N", "1c", 0.5, 0.5, 0]], "relaxed_in": "r²SCAN", "starting_structure": "an ordered model of a disordered alloy, made by putting other elements into a structure from the Materials Project or the Crystallography Open Database and relaxing it with the learned potential PET-OMat", "slab": {"atoms": 24, "thickness_A": 12.9, "surface_cell": {"a": 4.28, "b": 4.3, "gamma": 90.0}}}, "ground_state": {"method": "r²SCAN", "program": "our DFT code", "energy_above_hull_meV_per_atom": 195, "magnetic_order": "antiferromagnetic"}, "repeats": [{"of": "a slab", "report": ["Where the record gives no value, any figure that this repeat has for it isn't a value either.", "VASP repeated this slab, with its atoms where our DFT code left them. Its figures, with our DFT code's in brackets, are: surface energy 1.13 J/m² (1.13 J/m²); surface stress 7.5 N/m (7.5 N/m); work function 3.38 eV (3.38 eV).", "The two codes' agreement wouldn't mend a figure that has failed a check.", "Its runs were for 2 slabs together."]}], "notes_on_the_results": {"notes": ["Relaxed in a learned potential, the crystal would itself distort in this face's cell. That may have lowered the surface energy by up to 0.61 J/m², so it isn't given as a value. The slab's free planes may have distorted too, so its other values are less sure.", "The cut breaks 21.7 Ti–Mo (3.04 Å), 10.9 Mo–Mo (3.03 Å), 10.9 Mo–N (2.14 Å), 10.9 Ti–N (2.14 Å) and 10.9 Ti–Ti (3.03 Å) bonds per nm², for the two new faces together.", "The remaining notes are on the crystal's structure and ground state.", "Only some starts reach its moments, and DFT often gives such a metal moments that the real one lacks, so this one's may not be real."]}, "run_times": {"this_property": ["The learned potential PET-OMat, first guess at the structure, which DFT may not use (8 atoms): 9 s on 4 vCPUs (Intel Xeon).", "The learned potential PET-OMat, screening and relaxations of candidate slabs, 3 runs (at most 96 atoms): from 36 s (1 face) to 1.7 min (12 faces) on 16 vCPUs (Intel Xeon), summing to 2.9 min.", "Our DFT code, r²SCAN relaxation in a fixed cell, 5 runs (spin-polarised, cell with vacuum): from 32 s (24 atoms, 81 k-points, 6 steps) to 91 s (32 atoms, 54 k-points, 7 steps) on 16 vCPUs (AMD EPYC), summing to 4.8 min.", "Our DFT code, r²SCAN single point, 6 runs (spin-polarised): from 8 s (8 atoms, 2,704 k-points) to 66 s (32 atoms, 117 k-points, cell with vacuum) on 16 vCPUs (AMD EPYC), summing to 3.0 min.", "Together these used 2.9 vCPU-hours.", "These runs were for 3 cuts of its faces together."]}}